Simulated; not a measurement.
{"material": "Ca2Pt2Cd", "space_group": "Immm (71)", "method": "Plane-wave PAW DFT in our DFT code, on a perfect, fully ordered crystal, which may really be disordered, or stable only at another pressure or temperature. The main method, r²SCAN, relaxed it at 0 K within its space group, and searched its primitive cell for a lower electronic or magnetic state. Its Fermi surface is in r²SCAN, PBEsol, LAK (the meta-GGA of Lebeda, Aschebrock and Kümmel), HSE06 and r²SCAN with spin–orbit coupling, all from that structure and any moments, with no further search. Spin–orbit coupling is left out unless it's named. The interpolated bands were cut into sheets at a row of energies, for a thermal mean at 295 K, and Chambers's formula was summed over the electrons' semiclassical orbits on them, without magnetic breakdown. Except in any section on phonons, the scattering isn't calculated. Every state is assumed to have either the same mean free path λ or the same relaxation time, whose size then cancels from the weak-field Hall coefficient.", "definitions": "The Hall tensor R is that of E = (R B) × J, and is negative for electrons. Its mean is a third of its trace. The Hall density is 1/|eR|, from that mean, and counts the carriers only for a single round pocket. ρλ is the resistivity times an equal path, and its mean is that of the mean conductivity. The Hall mobility is the size of the mean R over the mean resistivity, so in an anisotropic metal it mixes directions. It's left out where the anisotropy is extreme, or puts it above the mobility for every choice of axes. The ballistic conductance is per area of the named plane. x lies along a, y in the plane of a and b, and z at right angles to both.", "tests": "Our tests, as shares of a Hall tensor's largest component (or of 0.5e-10 m³/C, if that is more), for assumed scattering: in the main method, finer meshes and sheets moved about 4,000 metals' tensors at 0 K by a median 0.3%, about one in 100 by over 10%, and the worst by 56%. Our own sum over the triangles stands in for the orbits where the usual sheets failed, where ρλ differs over tenfold between directions, or where the tensors at 0 and 295 K lie very far apart. In PBEsol, VASP with BoltzTraP2 repeated 131 cells of up to 8 atoms within a median 2.5% for equal paths and 5% for equal times, though a tenth were over about 20% off, and the worst 73%. The finer settings moved the mean transverse magnetoresistance at 100 T nm by a median 0.3% of itself and up to 20%, where it's over 0.001%. HSE06's k-mesh is twice as coarse as the others', and neither it nor the phonons' meshes were tested.", "lab_check": "Our Hall coefficients missed their lab check, which was fixed beforehand for equal paths. In 15 nonmagnetic compounds at room temperature, two of them silicides and none an aluminide, the main method's differed from the measured ones by a median 59%, with one sign wrong, and 5 of 14 elements' signs were wrong too. For equal times the compounds' differed by 57%, with no sign wrong. With the phonons' own scattering they differed by 39%, with no sign wrong, in the 14 that gave a value. Most of the measurements are of films or were read off figures, and three doubtful ones were left out. Other studies of three of our worst misses, which we looked for only afterwards, differ from those used by up to tenfold and lie nearer to ours, so these figures may overstate our errors up to twofold.", "with_the_phonons'_scattering": "Its phonons weren't calculated, so its stability is unchecked too.", "Hall_coefficient_at_295_K_for_assumed_scattering_1e-10_m3_C": {"r²SCAN": {"equal_mean_free_paths": {"field along a": -0.872, "field along b": -2.14, "field along c": -1.31, "mean": -1.44}, "equal_relaxation_times": {"field along a": -0.785, "field along b": -1.43, "field along c": -0.872, "mean": -1.03}}, "PBEsol": {"equal_mean_free_paths": {"field along a": -0.772, "field along b": -1.76, "field along c": -1.19, "mean": -1.24}, "equal_relaxation_times": {"field along a": -0.656, "field along b": -1.32, "field along c": -0.708, "mean": -0.896}}, "LAK": {"equal_mean_free_paths": {"field along a": -0.862, "field along b": -2.23, "field along c": -1.29, "mean": -1.46}, "equal_relaxation_times": {"field along a": -0.788, "field along b": -1.49, "field along c": -0.897, "mean": -1.06}}, "HSE06": {"equal_mean_free_paths": {"field along a": -0.991, "field along b": -2.21, "field along c": -1.35, "mean": -1.52}, "equal_relaxation_times": {"field along a": -1.24, "field along b": -1.48, "field along c": -1.21, "mean": -1.31}}, "r²SCAN with spin–orbit coupling": {"equal_mean_free_paths": {"field along a": -0.875, "field along b": -2.51, "field along c": -1.97, "mean": -1.78}, "equal_relaxation_times": {"field along a": -1.5, "field along b": -1.7, "field along c": -2.05, "mean": -1.75}}}, "its_mean_for_equal_paths": {"sign": "All 5 methods with a value have it negative, though they share that assumption.", "range_across_methods_1e-10_m3_C": 0.54, "as_percent_of_their_mean_size": 36.0}, "from_that_mean": {"r²SCAN": {"sign": "as of electrons", "Hall_density_1e22_per_cm3": 4.34, "Hall_density_per_atom": 0.966, "Hall_mobility_for_each_nm_of_path_cm2_V_s": 0.985}, "PBEsol": {"sign": "as of electrons", "Hall_density_1e22_per_cm3": 5.03, "Hall_density_per_atom": 1.12, "Hall_mobility_for_each_nm_of_path_cm2_V_s": 0.852}, "LAK": {"sign": "as of electrons", "Hall_density_1e22_per_cm3": 4.28, "Hall_density_per_atom": 0.953, "Hall_mobility_for_each_nm_of_path_cm2_V_s": 0.993}, "HSE06": {"sign": "as of electrons", "Hall_density_1e22_per_cm3": 4.12, "Hall_density_per_atom": 0.917, "Hall_mobility_for_each_nm_of_path_cm2_V_s": 1.04}, "r²SCAN with spin–orbit coupling": {"sign": "as of electrons", "Hall_density_1e22_per_cm3": 3.5, "Hall_density_per_atom": 0.78, "Hall_mobility_for_each_nm_of_path_cm2_V_s": 1.11}}, "by_band_in_r²SCAN_for_equal_paths": {"about": "The bands near the Fermi level, upwards in energy, but for those with next to no part. Two that a screw axis sticks together on a face of the zone count as one.", "bands": [{"percent_of_the_conductivity": 50.1, "part_of_the_mean_Hall_coefficient_1e-10_m3_C": 1.01}, {"percent_of_the_conductivity": 49.9, "part_of_the_mean_Hall_coefficient_1e-10_m3_C": -2.44}, {"percent_of_the_conductivity": 0.0, "part_of_the_mean_Hall_coefficient_1e-10_m3_C": -0.009}]}, "magnetoresistance": {"about": "The rise of the resistivity in a field, in % and to no finer than 0.001, for equal paths. It depends only on the field times the path. A mean is over fields and currents along x, y and z. These values have no lab check.", "transverse_mean": {"r²SCAN": {"100 T nm": 0.77, "1000 T nm": 26.0}, "PBEsol": {"100 T nm": 0.84, "1000 T nm": 26.0}, "LAK": {"100 T nm": 0.75, "1000 T nm": 26.0}, "HSE06": {"100 T nm": 0.74, "1000 T nm": 25.0}, "r²SCAN with spin–orbit coupling": {"100 T nm": 0.68, "1000 T nm": 25.0}}, "longitudinal_mean": {"r²SCAN": {"100 T nm": 0.28, "1000 T nm": 7.7}, "PBEsol": {"100 T nm": 0.35, "1000 T nm": 8.5}, "LAK": {"100 T nm": 0.28, "1000 T nm": 7.6}, "HSE06": {"100 T nm": 0.27, "1000 T nm": 7.4}, "r²SCAN with spin–orbit coupling": {"100 T nm": 0.17, "1000 T nm": 6.0}}, "in_r²SCAN_at_100_T_nm": {"field along x": {"current along x": 0.26, "current along y": 0.39, "current along z": 0.29}, "field along y": {"current along x": 0.71, "current along y": 0.23, "current along z": 0.61}, "field along z": {"current along x": 1.2, "current along y": 1.4, "current along z": 0.35}}}, "Fermi_surface": {"r²SCAN": {"rho_lambda_1e-16_ohm_m2": {"along a": 11.4, "along b": 14.0, "along c": 21.6, "mean": 14.6}, "mean_speed_1e5_m_s": 7.66, "ballistic_conductance_1e15_S_m2": {"(001)": 0.362, "(100)": 0.57, "(010)": 0.538, "(110)": 0.574, "(101)": 0.566, "(011)": 0.501, "(111)": 0.557}}, "PBEsol": {"rho_lambda_1e-16_ohm_m2": {"along a": 11.5, "along b": 14.0, "along c": 21.0, "mean": 14.6}, "mean_speed_1e5_m_s": 7.28, "ballistic_conductance_1e15_S_m2": {"(001)": 0.368, "(100)": 0.569, "(010)": 0.538, "(110)": 0.572, "(101)": 0.566, "(011)": 0.504, "(111)": 0.556}}, "LAK": {"rho_lambda_1e-16_ohm_m2": {"along a": 11.6, "along b": 13.9, "along c": 21.7, "mean": 14.7}, "mean_speed_1e5_m_s": 7.73, "ballistic_conductance_1e15_S_m2": {"(001)": 0.361, "(100)": 0.564, "(010)": 0.537, "(110)": 0.569, "(101)": 0.56, "(011)": 0.5, "(111)": 0.552}}, "HSE06": {"rho_lambda_1e-16_ohm_m2": {"along a": 11.4, "along b": 14.6, "along c": 20.6, "mean": 14.7}, "mean_speed_1e5_m_s": 9.04, "ballistic_conductance_1e15_S_m2": {"(001)": 0.376, "(100)": 0.571, "(010)": 0.522, "(110)": 0.569, "(101)": 0.569, "(011)": 0.493, "(111)": 0.553}}, "r²SCAN with spin–orbit coupling": {"rho_lambda_1e-16_ohm_m2": {"along a": 12.1, "along b": 16.3, "along c": 22.9, "mean": 16.0}, "mean_speed_1e5_m_s": 7.17, "ballistic_conductance_1e15_S_m2": {"(001)": 0.339, "(100)": 0.536, "(010)": 0.477, "(110)": 0.523, "(101)": 0.533, "(011)": 0.447, "(111)": 0.507}}}, "at_0_K": {"Hall_coefficient_1e-10_m3_C": {"r²SCAN": {"equal_mean_free_paths": {"field along a": -1.16, "field along b": -2.84, "field along c": -1.48, "mean": -1.82}, "equal_relaxation_times": {"field along a": -0.821, "field along b": -1.53, "field along c": -0.88, "mean": -1.08}}}, "largest_change_of_a_component_with_finer_meshes_and_sheets_in_r²SCAN": {"equal_mean_free_paths": {"1e-10_m3_C": 0.008, "percent_of_the_largest_component": 0.3}, "equal_relaxation_times": {"1e-10_m3_C": 0.003, "percent_of_the_largest_component": 0.2}}}, "copper_calculated_likewise": {"Hall_coefficient_at_295_K_1e-10_m3_C": {"with_the_phonons'_scattering": {"r²SCAN": -0.399, "PBEsol": -0.389, "RPBE": -0.477}, "equal_mean_free_paths": {"r²SCAN": -0.357, "PBEsol": -0.358, "LAK": -0.35, "HSE06": -0.375}, "equal_relaxation_times": {"r²SCAN": -0.452, "PBEsol": -0.453, "LAK": -0.444, "HSE06": -0.472}}, "transverse_magnetoresistance_at_100_T_nm_percent": {"r²SCAN": 0.027, "PBEsol": 0.027, "LAK": 0.027, "HSE06": 0.028}}, "structure_in_r²SCAN": {"conventional_cell": {"lengths_A": [4.4431, 5.879, 8.5267], "angles_deg": [90.0, 90.0, 90.0]}, "primitive_vectors_A": [[-2.2215, 2.9395, 4.2634], [2.2215, -2.9395, 4.2634], [2.2215, 2.9395, -4.2634]], "fractional_sites": [["Ca", 0.2986, 0.2986, 0.0], ["Ca", 0.7014, 0.7014, 0.0], ["Pt", 0.2747, 0.0, 0.2747], ["Pt", 0.7253, 0.0, 0.7253], ["Cd", 0.0, 0.5, 0.5]]}, "run_times": ["r²SCAN relaxation of the crystal, with a search for lower electronic states, in our DFT code (5 atoms): 1,036 s on 32 vCPUs (Intel Xeon).", "r²SCAN Fermi sheets at 295 K, with their orbits in a magnetic field, in our DFT code (5 atoms): 352 s on 16 vCPUs (Intel Xeon).", "r²SCAN Fermi sheets at 0 K, with their orbits in a magnetic field, in our DFT code, 2 runs (5 atoms): 29 to 360 s each on 16 vCPUs (AMD EPYC, Intel Xeon).", "PBEsol Fermi sheets at 295 K, with their orbits in a magnetic field, in our DFT code (5 atoms): 331 s on 16 vCPUs (Intel Xeon).", "LAK Fermi sheets at 295 K, with their orbits in a magnetic field, in our DFT code (5 atoms): 219 s on 16 vCPUs (Intel Xeon).", "HSE06 Fermi sheets at 295 K, with their orbits in a magnetic field, in our DFT code (5 atoms): 600 s on 16 vCPUs (Intel Xeon).", "r²SCAN with spin–orbit coupling Fermi sheets at 295 K, with their orbits in a magnetic field, in our DFT code (5 atoms): 141 s on 16 vCPUs (AMD EPYC)."]}